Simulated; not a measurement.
{"formula": "CaTiOsO6", "space_group": "C2", "property": "relaxed structure and formation energy", "method": {"name": "r²SCAN", "program": "dft", "known_error": "On oxides and halides in our tests, it missed measured formation enthalpies by 0.07 eV per atom and volumes by 1% on average. Its competing phases and elements may have used any of our builds. Put on one zero, their energies agreed within 0.13 meV per atom in nine of ten, but about one magnetic run in fifty ended in another state."}, "notes": ["A learned potential took the relaxation's first steps, and DFT finished it. No distortion of lower symmetry was looked for, except any that an order of spins or orbitals brings, so the crystal may be unstable against one.", "The values with spin–orbit coupling rest on a further run, with no atom moved and the spins started along c. All the others leave it out.", "The hull is built from a list of measured and predicted phases of these elements, in the same method. Most of those were relaxed by a learned potential and then loosely by DFT, which in a few left the potential's cell as it was.", "In our tests the cohesive energies of 22 transition metals missed by 0.4 eV per atom on average, and a compound carries its elements' errors in proportion.", "A label such as Ca1 counts that element's sites, in the structure's order.", "Our list of phases has no other structure of this formula, so none was compared.", "Its gap is called direct or indirect in the zone of the magnetic cell, which is twice as large as the crystal's primitive cell and folds its bands.", "The magnetic orders were compared without spin–orbit coupling, which is strong on Os, and can change which is lowest.", "r²SCAN can choose the wrong magnetic order, or give one to a crystal that really has none."], "caution": "Some of these results are doubtful; see the notes after them.", "structure": {"cell": {"a": 11.178, "b": 8.794, "c": 5.172, "beta": 116.77}, "sites": [["Ca", "2a", 0, 0, 0], ["Ca", "2b", 0, 0.4749, 0.5], ["Ti", "4c", 0.2384, 0.815, 0.7552], ["Os", "4c", 0.2431, 0.6545, 0.2538], ["O", "4c", 0.1366, 0.6651, 0.8242], ["O", "4c", 0.1403, 0.8022, 0.3181], ["O", "4c", 0.1455, 0.4859, 0.275], ["O", "4c", 0.1461, 0.9892, 0.7821], ["O", "4c", 0.1466, 0.2912, 0.8278], ["O", "4c", 0.1499, 0.1706, 0.3363]], "relaxed_in": "r²SCAN", "before_relaxation": {"source": "a calculated one, made by putting other elements into a structure from the Materials Project or the Crystallography Open Database and relaxing it with the learned potential PET-OMat", "space_group": "P312", "cell": {"a": 5.18, "c": 5.033}, "sites": [["Ca", "1a", 0, 0, 0], ["Ti", "1d", "1/3", "2/3", 0.5], ["Os", "1f", "2/3", "1/3", 0.5], ["O", "6l", 0.3705, 0.0055, 0.2886]]}}, "values": {"formation_energy_eV_per_atom": -2.359, "energy_above_hull_meV_per_atom": 42, "cohesive_energy_eV_per_atom": 5.91, "band_gap_eV": 0.33, "gap_is_direct": false, "least_direct_gap_eV": 0.38, "density_g_per_cm3": 5.48, "volume_Å3_per_atom": 12.61, "magnetic_order": "antiferromagnetic", "kind_of_order_is_decided_in_this_method": true, "net_moment_μB_per_formula_unit": 0.0, "formation_energy_with_spin_orbit_eV_per_atom": -2.361, "band_gap_with_spin_orbit_eV": 0.26, "dimensions_of_bonding": 3, "is_polar": true, "nearest_neighbours_Å": {"Os–O": 1.86, "Ti–O": 1.88, "Ca–O": 2.34}, "neighbours": {"Ca1 and Ca2": "6 O at 2.34 to 2.42 Å [CaO₆ octahedron, angles 85 to 100°]", "Ti": "6 O at 1.88 to 2.04 Å [TiO₆ octahedron, angles 77 to 99°]", "Os": "6 O at 1.86 to 2.00 Å [OsO₆ octahedron, angles 80 to 97°]", "O1, O2, O3, O4, O5 and O6": "1 Ti at 1.88 to 2.04 Å, 1 Os at 1.86 to 2.00 Å (Ti–O–Os 98 to 102°) and 1 Ca at 2.34 to 2.42 Å"}, "shortest_distances_of_other_pairs_Å": {"Ti–Os": 2.92, "Ca–Ti": 3.79, "Ca–Os": 3.81}, "lowest_mixture_of_other_formulas": [{"formula": "CaOs3O9", "space_group": "P2_1/m", "share_of_atoms": 0.361, "formation_energy_eV_per_atom": -1.506, "structure_is_from": "Alexandria"}, {"formula": "CaTiO3", "space_group": "Pnma", "share_of_atoms": 0.278, "formation_energy_eV_per_atom": -3.447, "structure_is_from": "the Materials Project"}, {"formula": "CaTi2O5", "space_group": "Pbam", "share_of_atoms": 0.222, "formation_energy_eV_per_atom": -3.408, "structure_is_by_analogy": true}, {"formula": "OsO4", "space_group": "C2/c", "share_of_atoms": 0.139, "formation_energy_eV_per_atom": -1.023, "structure_is_from": "the Materials Project"}], "energy_above_that_mixture_meV_per_atom": 42}, "notes_on_the_results": {"notes": ["The crystal's relaxation began in space group P312 with 9 atoms in the primitive cell, and didn't keep that symmetry.", "Through its 6 O, each Ca shares corners with 6 Ti and 6 Os. Through its 6 O, Ti shares edges with 3 Os, and corners with 6 Ca. Through its 6 O, Os shares edges with 3 Ti, and corners with 6 Ca.", "The formation energy is relative to fcc Ca, ω-Ti (lower in r²SCAN than its usual form), hcp Os and O₂ molecules.", "Against the structure on which the magnetic orders were first compared, the lowest one's relaxation strains the crystal by up to 1.4% and shifts atoms by up to 0.15 Å.", "Spin–orbit coupling changes the gap by at most a third, and on average narrows the direct gaps by under a third of the least one, so the bands are taken not to be inverted by it. Its band edges weren't searched for again with spin–orbit coupling, so its gap with that may be too wide.", "Without a U, the gap in r²SCAN of a compound with moments on an open d shell can be several times too narrow."]}, "run_times": {"relaxation_and_ground_state": ["The learned potential PET-MAD, first guess at the structure, which DFT may not use (9 atoms): 9 s on 4 vCPUs (Intel Xeon).", "r²SCAN single point, 15 runs: from 14 s (9 atoms, 96 k-points, spin-polarised) to 35 s (9 atoms, 6×6×6 k-mesh, spin-polarised, light settings) on 4 vCPUs (Intel Xeon), summing to 6.5 min.", "r²SCAN single point, 12 runs (spin-polarised): from 18 s (9 atoms, 10×10×10 k-mesh) to 5.2 min (36 atoms, 384 k-points) on 16 vCPUs, summing to 18 min.", "r²SCAN relaxation, 7 runs (spin-polarised): from 29 s (18 atoms, 180 k-points, 7 steps) to 16 min (36 atoms, 384 k-points, 8 steps) on 16 vCPUs, summing to 24 min.", "r²SCAN single point with band energies, 3 runs (36 atoms, spin-polarised): from 40 s (32 k-points, bands at 12 k-points) to 4.8 min (384 k-points, bands at 101 k-points) on 16 vCPUs (Intel Xeon), summing to 7.9 min.", "r²SCAN+SOC single point with band energies (36 atoms, 32 k-points, bands at 12 k-points): 69 s on 16 vCPUs (Intel Xeon).", "Together these used 14 vCPU-hours."]}}